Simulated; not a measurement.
{"formula": "U2FeAl20", "space_group": "I-42m", "property": "relaxed structure and formation energy", "method": {"name": "r²SCAN", "program": "dft", "known_error": "On compounds of Pa to Cm in our tests, with or without rVV10, it missed over 50 measured formation enthalpies by 0.07 to 0.08 eV per atom and 147 volumes by 2.2% on average."}, "notes": ["The values with spin–orbit coupling rest on a further run, with no atom moved and the spins started along c. All the others leave it out. With Pa to Cm we haven't tested the coupling's effect on the formation energy against measurement, and it can differ much between functionals and between programs.", "The hull is built from a list of measured and predicted phases of these elements, in the same method. Most of those were relaxed by a learned potential and then loosely by DFT, which in a few left the potential's cell as it was.", "In our tests the cohesive energies of 22 transition metals missed by 0.4 eV per atom on average, and a compound carries its elements' errors in proportion.", "In our tests the cohesive energies of Th to Cm missed by up to 1 eV per atom.", "The states at the Fermi level are averaged over about 0.1 eV.", "A label such as Al1 counts that element's sites, in the structure's order.", "Our list of phases has no other structure of this formula, so none was compared.", "r²SCAN puts the magnetic metals Cr, Fe and Co too low in energy beside many of their compounds, so one that has been made can seem unstable, most of all where that element is among its competing phases. In our tests, the formation energies of CoSb, Co₂P, Zr₂Co, HfCo₂, FeGe, FeSi and Cr₃Si lay about 0.1 to 0.2 eV per atom above measured ones, but those of Pt's alloys with Cr or Fe (CrPt₃, FePt, FePt₃ and Fe₃Pt) lay about as far below.", "A partly filled 5f shell has several states in r²SCAN, and a calculation can end in one that is up to 0.1 eV per atom above the lowest, with another gap and another ranking of the magnetic orders. In our tests, r²SCAN's volumes for metals with moments on uranium ran from 4% too small to 7% too large.", "The moments on uranium are the spins alone, without the orbital moment, which opposes the spin and is usually as large or larger. The real moments on uranium, and their order, may be quite different, and in many such metals they vanish.", "Uranium has no stable isotope, so this crystal is radioactive.", "DFT can miss strong correlation in the 5f bands of uranium, so the real states at the Fermi level may be quite different.", "r²SCAN can give a metal moments that are too large, or that the real one lacks, and can choose the wrong order."], "values": {"formation_energy_eV_per_atom": -0.092, "energy_above_hull_meV_per_atom": 51, "cohesive_energy_eV_per_atom": 3.89, "band_gap_eV": 0.0, "states_at_fermi_level_per_eV_per_atom": 0.45, "unenhanced_sommerfeld_coefficient_mJ_per_K2_per_mol_of_atoms": 1.07, "density_g_per_cm3": 4.44, "volume_Å3_per_atom": 17.43, "magnetic_order": "antiferromagnetic", "kind_of_order_is_decided_in_this_method": true, "net_moment_μB_per_formula_unit": 0.0, "formation_energy_with_spin_orbit_eV_per_atom": -0.096, "band_gap_with_spin_orbit_eV": 0.0, "states_at_fermi_level_with_spin_orbit_per_eV_per_atom": 0.49, "dimensions_of_bonding": 3, "is_polar": false, "nearest_neighbours_Å": {"Fe–Al": 2.44, "Al–Al": 2.61, "U–Al": 2.9}, "neighbours": {"U": "15 Al at 2.90 to 3.34 Å", "Fe": "10 Al (8 at 2.44 and 2 at 2.53 Å)", "Al1": "2 Fe at 2.53 Å and 8 Al (4 at 2.61 and 4 at 2.63 Å)", "Al2": "2 U at 2.94 Å and 12 Al (4 at 3.06, 4 at 3.20 and 4 at 3.30 Å)", "Al3": "8 Al (6 at 2.69 to 2.94 and 2 at 3.30 Å) and 2 U at 3.29 Å", "Al4": "10 Al at 2.74 to 3.06 Å and 2 U at 3.27 Å", "Al5": "8 Al at 2.78 to 3.02 Å and 2 U at 2.97 and 3.00 Å", "Al6 and Al7": "1 Fe at 2.44 Å, 10 Al at 2.61 to 3.09 Å and 1 U at 2.90 to 2.91 Å", "Al8": "9 Al at 2.65 to 3.20 Å and 2 U at 3.32 and 3.34 Å"}, "lowest_mixture_of_other_formulas": [{"formula": "Al", "share_of_atoms": 0.391}, {"formula": "UAl4", "space_group": "Imma", "share_of_atoms": 0.326, "formation_energy_eV_per_atom": -0.225, "structure_is_from": "the Materials Project"}, {"formula": "UFe2Al10", "space_group": "Cmcm", "share_of_atoms": 0.283, "formation_energy_eV_per_atom": -0.246, "structure_is_from": "the Materials Project"}], "energy_above_that_mixture_meV_per_atom": 51}, "structure": {"cell": {"a": 12.59, "c": 10.115}, "sites": [["U", "8i", 0.1649, 0.1649, 0.2511], ["Fe", "4c", 0, 0.5, 0], ["Al", "4d", 0, 0.5, 0.25], ["Al", "4e", 0, 0, 0.2663], ["Al", "8f", 0.1513, 0, 0], ["Al", "8g", 0.1538, 0, 0.5], ["Al", "8i", 0.2276, 0.2276, 0.523], ["Al", "16j", 0.0705, 0.3422, 0.392], ["Al", "16j", 0.0709, 0.341, 0.1058], ["Al", "16j", 0.0886, 0.2375, 0.7531]], "relaxed_in": "r²SCAN", "before_relaxation": {"source": "a calculated one from the Materials Project", "space_group": "I-42m", "cell": {"a": 12.627, "c": 10.083}, "sites": [["U", "8i", 0.1625, 0.1625, 0.2483], ["Fe", "4c", 0, 0.5, 0], ["Al", "4d", 0, 0.5, 0.25], ["Al", "4e", 0, 0, 0.2432], ["Al", "8f", 0.1527, 0, 0], ["Al", "8g", 0.151, 0, 0.5], ["Al", "8i", 0.2372, 0.2372, 0.5121], ["Al", "16j", 0.0684, 0.3383, 0.3892], ["Al", "16j", 0.0723, 0.3405, 0.1047], ["Al", "16j", 0.0896, 0.2364, 0.7568]]}}, "notes_on_the_results": {"notes": ["DFT reaches this structure both by itself and after a learned potential has taken the relaxation's first steps. No distortion of lower symmetry was looked for, except any that an order of spins or orbitals brings, so the crystal may be unstable against one.", "The formation energy is relative to α-U, ferromagnetic bcc Fe and fcc Al.", "The relaxed crystal is itself among the listed phases, one from the Materials Project, and the Materials Project or the COD lists a sample in its space group."]}, "run_times": {"relaxation_and_ground_state": ["The learned potential PET-OMat, first guess at the structure, which DFT may not use (46 atoms): 13 s on 4 vCPUs (AMD EPYC).", "r²SCAN single point, 20 runs: from 23 s (46 atoms, 4×4×4 k-mesh, light settings) to 11 min (92 atoms, 32 k-points, spin-polarised, light settings) on 16 vCPUs (AMD EPYC), summing to 68 min.", "r²SCAN relaxation, 3 runs (46 atoms, spin-polarised): from 3.8 min (3×3×3 k-mesh, 6 steps) to 11 min (45 k-points, 6 steps) on 16 vCPUs (AMD EPYC), summing to 25 min.", "r²SCAN single point with band energies (46 atoms, 5×5×5 k-mesh, bands at 57 k-points, spin-polarised): 5.6 min on 16 vCPUs (AMD EPYC).", "r²SCAN single point with density of states (46 atoms, 3×3×3 k-mesh, 6×6×6 k-mesh for the density of states, spin-polarised): 2.8 min on 16 vCPUs (AMD EPYC).", "r²SCAN+SOC single point with density of states (46 atoms, 3×3×3 k-mesh, 6×6×6 k-mesh for the density of states): 14 min on 16 vCPUs (AMD EPYC).", "Together these used 31 vCPU-hours."]}}